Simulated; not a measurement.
{"material": "amorphous SiO₂/largely crystalline HfO₂ with an oxide layer of 75% Zr and 25% La", "family": "dipole layers between amorphous silica and largely crystalline hafnia", "design": {"dopant": "La", "codopant": "Zr", "share": 75}, "added_cations_1e14_per_cm2": {"La": 1.81, "Zr": 5.44}, "method": "Learned potentials made this structure. NEP89 quenched the two films, and PET-MAD relaxed them, and then, with every mass set to 25 u, melted the middle of the stack at 5000 K, held it at 3200 K for 4.5 ps, cooled it to 1400 K in 9 ps and then to 100 K, and relaxed it. r²SCAN at 500 eV (PAW, Γ point, dipole correction) then relaxed it for up to 12 steps, towards 0.12 eV/Å. Atoms tagged 0 stayed where the potentials put them, and those tagged 2 moved as one body. The undoped stacks' and crystalline oxides' values were calculated beforehand in the DFT code, with the same PAW files. A threshold shift is the vacuum step of a blank, which is the same stack with a layer of HfO₂, less this stack's.", "check_against_measurements": "This method missed its check: for six elements, differences between mean shifts were 0.32 V off, where 0.25 was allowed and predicting no change gives 0.44. That supports a large change's direction, and not its size. The other quantities are unchecked. No measured shift was compared for Zr.", "limits": "There is no silicon channel, gate metal or fixed charge, and the layer was put at the interface by hand. The potentials have no explicit long-range electrostatics. PET-MAD's energies favour large dipoles more than r²SCAN's do, so it probably exaggerates differences between layers. The slab's free faces can set its gap. The melt's height is fixed by an assumed volume for each oxide, which the added thickness mostly repeats.", "note": "This is one small glass. Its step scatters from glass to glass by 0.6 to 1.2 V, depending on the layer, so only the mean of many is a prediction. A state's shares are as the DFT code divides it among the atoms, and another division would give other shares.", "zero_of_the_shifts": "The blank only adds HfO₂ to HfO₂, which should shift nothing, yet its vacuum step lies 0.26 ± 0.05 V from that of the stack with no layer, for an unknown cause. So the zero of these shifts is unsure by about that much, and those from the blank were mostly more negative than the measured ones. This layer's mean shift is negative from the blank and positive from the stack with no layer, so the calculation doesn't show which way it moves a threshold.", "threshold_shift_of_all_cells_V": {"mean": -0.254, "standard_error": 0.067, "cells": 128, "mean_from_the_stack_with_no_layer": 0.01}, "r2SCAN": {"vacuum_step_hafnia_less_silica_eV": -1.17, "slab_gap_eV": 4.409, "highest_filled_state_shares": {"O": 0.95, "Si": 0.0, "Hf": 0.04, "Zr": 0.01, "La": 0.0}, "lowest_empty_state_shares": {"O": 0.37, "Si": 0.0, "Hf": 0.49, "Zr": 0.11, "La": 0.03}, "threshold_shift_V": -0.684, "largest_force_left_eV_per_angstrom": 0.091, "dopants": {"La": {"effective_coordination_number": 5.61, "oxygen_bond_angstrom": 2.468, "share_of_its_oxygens_on_Si": 0.73, "share_of_its_oxygens_on_Hf": 0.18}, "Zr": {"effective_coordination_number": 5.73, "oxygen_bond_angstrom": 2.119, "share_of_its_oxygens_on_Si": 0.33, "share_of_its_oxygens_on_Hf": 0.67}}, "Si_O_Si_bridges": 42, "oxygens_on_one_Si": 12, "O_O_bonds": 0}, "structure_from_the_learned_potentials": {"cell_angstrom": [10.5, 10.5, 29.0], "elements": "O O O O O O O O O O Si O O Si O Si O Si Si Si O O Si O Si Si O O O O O O O O O Si Si Si Si O O O O Si Si Si Si O O O O O O Si O Si Si Si O Si Si O O O Si O O O O O O O Hf O O Hf O O O Hf Hf O Hf O Hf Hf Hf Hf O Hf O O Hf O O O Hf Hf Hf O O O O O O O O O O O O Hf Hf O Hf Hf O O O Hf O O Hf O O O O O Hf O O O O O O Hf O O Hf O O O O Hf O O O O O Zr La O Zr Zr O La O Zr O O Zr O O O O O Zr", "tags": "00000010100110011001011100111000000101111111001101010010101110101011111111121122221111221121212211222221111222121122121111112121212212212211222211111111111111111111111", "positions_angstrom": [[5.554, 1.892, 6.092], [6.562, 4.452, 5.583], [10.26, 9.547, 7.529], [0.335, 1.472, 8.648], [4.855, 10.169, 7.456], [3.696, 0.195, 5.115], [9.067, 5.648, 10.974], [0.95, 10.071, 5.202], [2.246, 0.054, 12.019], [6.982, 8.707, 7.557], [5.445, 3.518, 6.386], [2.676, 1.18, 9.611], [7.179, 4.034, 11.966], [2.313, 3.588, 6.019], [0.058, 5.784, 7.794], [3.469, 7.417, 9.544], [0.63, 6.228, 12.566], [0.138, 5.9, 6.18], [1.889, 1.726, 8.251], [4.652, 10.317, 15.362], [4.656, 7.613, 8.361], [2.475, 6.378, 8.753], [2.258, 10.289, 10.42], [8.247, 3.874, 9.354], [2.177, 0.62, 5.575], [10.296, 10.442, 8.857], [5.159, 5.387, 12.641], [2.497, 2.097, 13.771], [9.828, 3.17, 11.598], [8.821, 9.131, 5.498], [3.919, 3.954, 5.928], [5.776, 3.847, 7.976], [0.394, 7.495, 5.83], [2.238, 0.575, 7.184], [6.264, 9.827, 5.316], [7.379, 10.476, 10.402], [7.304, 8.705, 5.943], [6.944, 2.434, 12.251], [0.957, 5.91, 9.097], [9.452, 8.058, 11.99], [8.75, 10.481, 9.497], [6.155, 5.414, 10.024], [3.128, 8.978, 9.938], [3.625, 5.99, 12.485], [7.601, 5.665, 6.026], [6.919, 4.729, 8.78], [7.859, 8.202, 12.416], [7.031, 1.499, 10.915], [7.612, 5.646, 7.648], [3.651, 6.678, 10.998], [9.173, 5.46, 5.579], [0.439, 9.941, 17.771], [2.057, 3.175, 7.567], [10.387, 9.056, 5.986], [0.752, 9.863, 10.008], [5.102, 0.3, 5.972], [6.45, 5.449, 11.63], [5.566, 8.991, 8.322], [0.56, 4.504, 9.832], [2.269, 0.478, 13.611], [9.499, 4.157, 10.388], [7.103, 7.134, 5.489], [0.91, 10.486, 14.416], [1.957, 2.213, 5.153], [10.184, 6.744, 11.388], [1.336, 4.87, 5.669], [6.101, 9.733, 9.679], [7.005, 6.948, 11.877], [2.898, 4.541, 12.783], [0.475, 7.138, 10.044], [5.485, 2.31, 13.011], [7.936, 1.945, 13.451], [4.734, 2.849, 18.735], [8.564, 9.658, 19.743], [10.207, 6.976, 18.14], [1.376, 7.196, 22.352], [1.308, 9.512, 20.069], [8.312, 6.834, 20.265], [8.376, 5.83, 23.828], [10.126, 4.531, 23.457], [4.878, 1.947, 22.355], [4.878, 5.827, 23.824], [9.962, 5.799, 19.785], [8.297, 1.71, 20.192], [9.911, 5.478, 16.729], [6.855, 0.12, 19.718], [6.624, 9.78, 23.454], [6.629, 4.534, 23.455], [6.306, 4.048, 18.041], [3.113, 0.202, 19.798], [6.625, 8.307, 22.062], [3.151, 9.226, 18.436], [1.375, 1.945, 22.356], [2.968, 4.033, 18.581], [1.375, 8.636, 23.877], [8.374, 0.578, 23.832], [4.991, 8.299, 18.388], [10.202, 0.218, 19.756], [10.124, 9.781, 23.455], [3.127, 3.057, 22.071], [10.126, 3.057, 22.069], [8.373, 8.637, 23.874], [4.88, 3.387, 23.882], [6.279, 10.194, 14.987], [6.69, 9.269, 17.809], [6.467, 1.567, 18.303], [1.038, 2.231, 16.307], [4.873, 0.578, 23.827], [10.126, 8.307, 22.065], [3.126, 8.308, 22.065], [4.931, 4.417, 20.098], [8.376, 7.195, 22.35], [3.323, 5.695, 19.705], [1.685, 7.74, 16.204], [4.875, 7.196, 22.35], [3.127, 4.531, 23.457], [1.459, 6.68, 20.055], [1.377, 5.826, 23.826], [5.053, 9.679, 19.896], [6.654, 5.538, 19.748], [3.547, 10.148, 14.187], [6.101, 3.674, 15.206], [1.437, 8.208, 18.26], [9.223, 9.338, 15.822], [8.377, 3.388, 23.882], [3.201, 1.515, 18.22], [10.123, 5.778, 21.87], [0.283, 4.432, 18.348], [8.376, 1.944, 22.357], [1.396, 1.694, 20.118], [1.376, 3.385, 23.885], [3.119, 0.529, 21.871], [8.404, 4.424, 19.527], [3.126, 5.78, 21.871], [10.122, 0.529, 21.872], [1.434, 2.689, 18.199], [4.876, 8.635, 23.878], [6.623, 0.529, 21.871], [6.828, 1.745, 15.074], [4.746, 1.683, 20.301], [1.373, 0.577, 23.829], [6.628, 5.779, 21.867], [6.629, 3.058, 22.068], [3.125, 9.782, 23.455], [8.359, 1.486, 16.31], [5.683, 6.891, 15.583], [7.476, 9.62, 11.784], [8.482, 4.117, 16.686], [4.713, 1.47, 15.624], [8.161, 2.731, 18.288], [0.198, 7.971, 14.382], [7.921, 8.141, 13.993], [10.258, 0.62, 16.279], [7.392, 8.542, 15.963], [3.226, 7.033, 13.665], [0.674, 3.9, 13.304], [6.288, 6.577, 18.088], [3.588, 6.877, 15.67], [8.292, 6.626, 16.178], [4.881, 7.003, 20.178], [6.658, 5.299, 16.394], [3.414, 6.774, 17.95], [3.686, 4.867, 15.491], [0.294, 5.468, 15.039], [4.422, 9.01, 16.306], [9.998, 1.703, 18.271], [4.155, 3.355, 14.206]]}, "structure_after_r2SCAN": {"cell_angstrom": [10.5, 10.5, 29.0], "elements": "O O O O O O O O O O Si O O Si O Si O Si Si Si O O Si O Si Si O O O O O O O O O Si Si Si Si O O O O Si Si Si Si O O O O O O Si O Si Si Si O Si Si O O O Si O O O O O O O Hf O O Hf O O O Hf Hf O Hf O Hf Hf Hf Hf O Hf O O Hf O O O Hf Hf Hf O O O O O O O O O O O O Hf Hf O Hf Hf O O O Hf O O Hf O O O O O Hf O O O O O O Hf O O Hf O O O O Hf O O O O O Zr La O Zr Zr O La O Zr O O Zr O O O O O Zr", "tags": "00000010100110011001011100111000000101111111001101010010101110101011111111121122221111221121212211222221111222121122121111112121212212212211222211111111111111111111111", "positions_angstrom": [[5.554, 1.892, 6.092], [6.562, 4.452, 5.583], [10.26, 9.547, 7.529], [0.335, 1.472, 8.648], [4.855, 10.169, 7.456], [3.696, 0.195, 5.115], [9.12, 5.661, 10.85], [0.95, 10.071, 5.202], [2.335, -0.005, 11.964], [6.982, 8.707, 7.557], [5.445, 3.518, 6.386], [2.69, 1.174, 9.594], [7.254, 4.075, 11.939], [2.313, 3.588, 6.019], [0.058, 5.784, 7.794], [3.472, 7.382, 9.508], [0.652, 6.213, 12.479], [0.138, 5.9, 6.18], [1.889, 1.726, 8.251], [4.822, 10.263, 15.26], [4.656, 7.613, 8.361], [2.546, 6.289, 8.697], [2.284, 10.264, 10.369], [8.249, 3.855, 9.314], [2.177, 0.62, 5.575], [10.296, 10.442, 8.857], [5.247, 5.455, 12.624], [2.627, 2.049, 13.677], [9.832, 3.159, 11.528], [8.821, 9.131, 5.498], [3.919, 3.954, 5.928], [5.776, 3.847, 7.976], [0.394, 7.495, 5.83], [2.238, 0.575, 7.184], [6.264, 9.827, 5.316], [7.39, 10.489, 10.367], [7.304, 8.705, 5.943], [7.005, 2.461, 12.15], [1.025, 5.854, 9.051], [9.53, 8.092, 11.823], [8.753, 10.469, 9.464], [6.164, 5.422, 10.015], [3.115, 8.942, 9.874], [3.692, 5.977, 12.443], [7.601, 5.665, 6.026], [6.919, 4.729, 8.78], [7.968, 8.231, 12.326], [7.058, 1.531, 10.811], [7.612, 5.646, 7.648], [3.666, 6.658, 10.962], [9.173, 5.46, 5.579], [0.648, 9.849, 17.653], [2.057, 3.175, 7.567], [10.387, 9.056, 5.986], [0.762, 9.865, 10.0], [5.102, 0.3, 5.972], [6.521, 5.491, 11.603], [5.566, 8.991, 8.322], [0.608, 4.455, 9.788], [2.426, 0.43, 13.537], [9.523, 4.144, 10.317], [7.103, 7.134, 5.489], [1.085, 10.413, 14.346], [1.957, 2.213, 5.153], [10.236, 6.747, 11.283], [1.336, 4.87, 5.669], [6.104, 9.73, 9.677], [7.087, 6.991, 11.792], [3.013, 4.507, 12.707], [0.6, 7.112, 9.981], [5.535, 2.326, 12.866], [8.002, 1.911, 13.315], [4.923, 2.734, 18.587], [8.756, 9.538, 19.611], [10.4, 6.859, 18.01], [1.58, 7.052, 22.203], [1.485, 9.392, 19.945], [8.509, 6.698, 20.118], [8.58, 5.686, 23.679], [10.33, 4.387, 23.308], [5.082, 1.802, 22.206], [5.082, 5.683, 23.675], [10.156, 5.67, 19.646], [8.496, 1.586, 20.038], [10.085, 5.376, 16.598], [7.05, 0.005, 19.559], [6.828, 9.635, 23.305], [6.833, 4.39, 23.306], [6.49, 3.951, 17.893], [3.308, 0.081, 19.654], [6.829, 8.163, 21.913], [3.342, 9.071, 18.348], [1.579, 1.801, 22.207], [3.147, 3.916, 18.45], [1.579, 8.492, 23.728], [8.578, 0.434, 23.682], [5.197, 8.189, 18.274], [10.385, 0.108, 19.615], [10.328, 9.637, 23.306], [3.331, 2.912, 21.922], [10.33, 2.913, 21.92], [8.577, 8.492, 23.725], [5.084, 3.243, 23.732], [6.444, 10.134, 14.886], [6.873, 9.189, 17.69], [6.664, 1.468, 18.144], [1.221, 2.148, 16.172], [5.077, 0.433, 23.678], [10.33, 8.162, 21.916], [3.33, 8.164, 21.916], [5.124, 4.291, 19.947], [8.58, 7.051, 22.201], [3.522, 5.575, 19.558], [1.862, 7.666, 16.109], [5.079, 7.051, 22.201], [3.331, 4.387, 23.308], [1.662, 6.549, 19.919], [1.581, 5.682, 23.676], [5.256, 9.559, 19.772], [6.851, 5.415, 19.6], [3.729, 10.119, 14.07], [6.268, 3.595, 15.082], [1.603, 8.111, 18.155], [9.411, 9.25, 15.744], [8.581, 3.244, 23.732], [3.388, 1.392, 18.079], [10.327, 5.634, 21.72], [0.454, 4.304, 18.214], [8.58, 1.8, 22.208], [1.585, 1.577, 19.978], [1.579, 3.24, 23.736], [3.322, 0.385, 21.721], [8.595, 4.3, 19.38], [3.33, 5.636, 21.722], [10.326, 0.384, 21.723], [1.622, 2.577, 18.057], [5.08, 8.491, 23.729], [6.827, 0.385, 21.722], [6.992, 1.674, 14.977], [4.951, 1.557, 20.144], [1.577, 0.432, 23.68], [6.832, 5.635, 21.718], [6.833, 2.914, 21.919], [3.328, 9.638, 23.306], [8.558, 1.436, 16.155], [5.881, 6.858, 15.478], [7.524, 9.661, 11.762], [8.654, 4.036, 16.54], [4.877, 1.415, 15.532], [8.353, 2.626, 18.133], [0.392, 7.889, 14.277], [8.111, 8.107, 13.891], [10.442, 0.522, 16.162], [7.58, 8.449, 15.846], [3.244, 7.01, 13.614], [0.794, 3.838, 13.16], [6.513, 6.485, 17.957], [3.77, 6.839, 15.591], [8.489, 6.536, 16.024], [5.083, 6.875, 20.036], [6.836, 5.22, 16.25], [3.647, 6.642, 17.8], [3.894, 4.835, 15.402], [0.478, 5.362, 14.924], [4.572, 8.96, 16.202], [10.185, 1.59, 18.122], [4.282, 3.304, 14.132]]}, "run_times": ["melt and quench of 2 cells with the learned potential PET-MAD, 64 runs (167 atoms): 2,457 to 5,868 s each on 4 vCPUs (AMD EPYC, Intel Xeon).", "r²SCAN relaxation, 128 runs (167 atoms): 83 to 925 s each on 16 vCPUs (AMD EPYC, Intel Xeon).", "HSE06 single point, 4 runs (167 atoms): 431 to 597 s each on 16 vCPUs (AMD EPYC)."]}